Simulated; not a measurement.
{"formula": "Sc2PtAg", "space_group": "P4/mmm", "property": "relaxed structure and formation energy", "method": {"name": "r²SCAN", "program": "dft", "known_error": "On alloys and other crystals with few anions or none in our tests, it missed measured formation enthalpies by 0.05 eV per atom and volumes by 1.5% on average. Its competing phases and elements may have used any of our builds. Put on one zero, their energies agreed within 0.13 meV per atom in nine of ten, but about one magnetic run in fifty ended in another state."}, "notes": ["A learned potential took the relaxation's first steps, and DFT finished it. No distortion of lower symmetry was looked for, except any that an order of spins or orbitals brings, so the crystal may be unstable against one.", "The values with spin–orbit coupling rest on a further run, with no atom moved. All the others leave it out.", "The hull is built from a list of measured and predicted phases of these elements, in the same method. Most of those were relaxed by a learned potential and then loosely by DFT, which in a few left the potential's cell as it was.", "In our tests the cohesive energies of 22 transition metals missed by 0.4 eV per atom on average, and a compound carries its elements' errors in proportion.", "The states at the Fermi level are averaged over about 0.1 eV.", "The formation energy is relative to hcp Sc (ferromagnetic in r²SCAN, unlike the real metal; the moments lower that metal by about 40 meV per Sc atom), fcc Pt and fcc Ag."], "values": {"formation_energy_eV_per_atom": -0.805, "energy_above_hull_meV_per_atom": 28, "cohesive_energy_eV_per_atom": 4.96, "band_gap_eV": 0.0, "states_at_fermi_level_per_eV_per_atom": 0.65, "unenhanced_sommerfeld_coefficient_mJ_per_K2_per_mol_of_atoms": 1.54, "density_g_per_cm3": 8.68, "volume_Å3_per_atom": 18.78, "magnetic_order": "none", "formation_energy_with_spin_orbit_eV_per_atom": -0.796, "band_gap_with_spin_orbit_eV": 0.0, "states_at_fermi_level_with_spin_orbit_per_eV_per_atom": 0.6, "dimensions_of_bonding": 3, "is_polar": false, "nearest_neighbours_Å": {"Sc–Pt": 2.84, "Sc–Ag": 2.96}, "neighbours": {"Sc": "4 Pt at 2.84 Å, 4 Ag at 2.96 Å and 6 Sc (1 at 3.17, 4 at 3.34 and 1 at 3.58 Å)", "Pt": "8 Sc at 2.84 Å, 4 Pt at 3.34 Å and 2 Ag at 3.37 Å", "Ag": "8 Sc at 2.96 Å, 4 Ag at 3.34 Å and 2 Pt at 3.37 Å"}, "lowest_mixture_of_other_formulas": [{"formula": "Sc3Pt2", "space_group": "P-3m1", "share_of_atoms": 0.625, "formation_energy_eV_per_atom": -1.157, "structure_is_from": "OQMD"}, {"formula": "ScAg2", "space_group": "I4/mmm", "share_of_atoms": 0.375, "formation_energy_eV_per_atom": -0.292, "structure_is_from": "the Materials Project"}], "energy_above_that_mixture_meV_per_atom": 28}, "structure": {"cell": {"a": 3.337, "c": 6.749}, "sites": [["Sc", "2g", 0, 0, 0.2351], ["Pt", "1c", 0.5, 0.5, 0], ["Ag", "1d", 0.5, 0.5, 0.5]], "relaxed_in": "r²SCAN", "before_relaxation": {"source": "a calculated one from the Alexandria database", "space_group": "P4/mmm", "cell": {"a": 3.345, "c": 6.806}, "sites": [["Sc", "2g", 0, 0, 0.2374], ["Pt", "1c", 0.5, 0.5, 0], ["Ag", "1d", 0.5, 0.5, 0.5]]}}, "notes_on_the_results": {"notes": ["Another structure of this formula, one from the Materials Project in space group Fm-3m, lies 12 meV per atom below the crystal. That structure has a formation energy of −0.816 eV per atom and 18.6 Å³ per atom, and is listed with 4 atoms in its primitive cell. On its own mesh of k-points, that structure's gap is zero in r²SCAN.", "No lower state came from starting with parallel or opposed spins."]}, "run_times": {"relaxation_and_ground_state": ["The learned potential PET-MAD, first guess at the structure, which DFT may not use (4 atoms): 11 s on 4 vCPUs (AMD EPYC).", "r²SCAN single point, 11 runs: from 6 s (4 atoms, 432 k-points, light settings) to 20 s (8 atoms, 256 k-points, spin-polarised, light settings) on 4 vCPUs (AMD EPYC), summing to 2.0 min.", "r²SCAN relaxation (4 atoms, 486 k-points, 5 steps): 10 s on 4 vCPUs (AMD EPYC).", "r²SCAN relaxation (4 atoms, 2,744 k-points, 6 steps): 14 s on 16 vCPUs (AMD EPYC).", "r²SCAN single point with band energies (4 atoms, 576 k-points, bands at 270 k-points): 11 s on 4 vCPUs (AMD EPYC).", "r²SCAN single point with density of states (4 atoms, 1,728 k-points): 15 s on 4 vCPUs (AMD EPYC).", "r²SCAN+SOC single point with density of states (4 atoms, 1,728 k-points): 14 s on 16 vCPUs (AMD EPYC).", "Together these used 19 vCPU-minutes."]}}